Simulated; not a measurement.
{"property": "capture of carriers at a defect's level", "host": "Hf₀.₅Zr₀.₅O₂ in hafnia's polar orthorhombic form, with Hf and Zr in alternate (001) planes", "formula": "HfZrO4", "space_group": "Pc", "defect": "C on a site of O next to La on a site of Hf", "symbol": "C_O–La_Hf", "level": "(-1/-2)", "method": "Every value is calculated by DFT, and not measured, in our plane-wave PAW DFT code. Each is under its method's name: the screened hybrid HSE06; DD-r²SCAN, which is r²SCAN with a share of 1/ε∞ = 0.205 of unscreened exact exchange; the middle-range hybrid HISS; or plain r²SCAN, whose gap is too narrow. The cell has 144 sites, on r²SCAN's lattice, with one mean-value k-point and smooth cutoffs centred on 510 eV (HSE06 and HISS) and 540 eV (DD-r²SCAN and r²SCAN). Each charge's start came from a search of many sites, shapes and spins in r²SCAN and HSE06, on an earlier build. HSE06 relaxed those starts. To find two states that a downhill path joins, one charge's structure is then given the other charge and relaxed. Each method relaxed both states at those spins, and followed each along the line through the minima, with closed shells kept unpolarised. Lower electronic states were searched for at both minima's structures, and not at the other points. The points take a looser SCF tolerance than the default, which moved a test's energy by under 0.2 meV. Where the carrier leaves its orbital on the defect, the difference of the two curves is extended as a straight line. Levels have Kumagai and Oba's correction (Phys. Rev. B 89, 195205), and count from that method's own band edges. The ions beyond the cell are added, as a second vibration that a point charge displaces, to the relaxation energies, Huang–Rhys factors, light, barriers and cross-sections. Cross-sections follow Alkauskas, Yan and Van de Walle (Phys. Rev. B 90, 075202), on each method's anharmonic curves. All take HSE06's electron–phonon coupling with the bands within 26 meV of the edge, uncorrected for the cell's charge, and a point charge's Sommerfeld factor at HSE06's harmonic mean mass. That analysis is by our own code. There is no spin–orbit coupling, dispersion term, vibrational entropy or narrowing of the gap by vibrations.", "lab_check": {"result": "This kind missed most of the marks that were set before it was compared with measurements. Only its levels passed. The figures are HSE06's, mostly for Si, Ge and GaN, and no gate oxide or silicon nitride was checked.", "levels": "Passed in HSE06 and DD-r²SCAN, and missed in the other two. 55 of 57 were found, and missed by 0.13 eV on average (10% of the gap), and by up to 0.67. DD-r²SCAN's missed by 0.13, HISS's by 0.18 and r²SCAN's by 0.28. Differences within a host missed by 0.14 eV, which is 90% of their mean size, though those over 0.2 eV had the right sign in 93% of pairs. The only three in oxides (Ga₂O₃ and ZnO) were all about 0.4 eV too shallow (34 to 71% of their depth). HSE06's gaps of GaN and AlN are 8% too narrow, and the other hybrids' 5 to 16% too wide. Oxides' gaps may be further off.", "relaxation_energies": "Missed. 20 were too large by 0.17 eV on average (53% of the measured mean), as an offset and not a factor, and the other hybrids' were larger still. In GaN about 0.07 eV of that comes from how the measured ones are defined. Changes within a host were good to 28%, and those over 0.1 eV had the right sign in 96% of pairs. Ten phonon energies were 37% too low, largely as they leave out the ions beyond the cell.", "light": "Missed. All 16 energies were too low, by 0.45 eV on average (17%; DD-r²SCAN's missed by 12% and HISS's by 11%) and by up to 1.3 in ZnO, though changes over 0.2 eV within a host all had the right sign. Ten widths in GaN were within 11% on average, but their order was unreliable.", "cross_sections": "Missed badly. 30 of 44 got a value. The 16 that release under three times their relaxation energy were off by a median factor of 10, and by up to 10⁵. The other 14 were off by a median factor of about 6,000, and by up to 10¹⁰ or more, nearly all too low, as were all 7 at attractive centres.", "barriers": "Missed. The cross-sections' own had a value for only 11, which missed by 0.02 eV on average, or as much as their size. Of the 16 classical barriers on the curves, 8 were under 0.1 eV, and the rest were 0.12 to 2.3 eV. So a high barrier or a small cross-section here doesn't show that the real capture is slow."}, "known_error": "A random sample, of 69 levels of 25 defects, was repeated in HSE06 in a cell about twice as large, at one k-point. In gaps over 2 eV the levels moved by 0.3% of the gap on average, the relaxation energies by 1.5% of their mean and the barriers by 5% of theirs. In narrower gaps those were 1.3%, 7% and 27%, the last mostly in a few cases. Cross-sections typically moved under twofold, but at worst by over 10⁵ (in Ge). By the later, fuller set of those repeats, about one in nine distances between the minima, and one in seven Huang–Rhys factors, moved by 10% or more. Searching 26 crossings in all coordinates changed their barriers by about 20% of their mean, and lowered 5 by over 0.1 eV. In a small cell, VASP's HSE06 repeated 172 sums of the two relaxation energies to 0.3% of their mean in the wider gaps, and to 0.5% in the narrower. In one more it ended in another electronic state, and was 55% higher. A barrier that rests on an extended curve is rough. Searching 61 defects again, with three times the random moves, found a lower state at 7 of their 183 stable charges (4%).", "definitions": "Q is the mass-weighted distance along the straight line from the higher charge's minimum (x = 0) to the lower's (x = 1). A charge's relaxation energy is its energy at the other's structure above its own minimum. Its phonon energy is from the cell's curvature along Q about that minimum, and its Huang–Rhys factor counts the phonons in its relaxation. A barrier on the curves is the least classical energy at which the two states meet, with the carrier at its band's edge. Tunnelling or a crossing off the line can make a real activation energy far lower, and a repulsive centre's field adds to it. Marcus's is (released − λ)²/4λ, for the mean relaxation energy λ, where the two are within twofold. A capture is inverted if it releases more than the final charge's relaxation energy. Light's energies are vertical ones, between the level and that band's edge. They're given where they lie in the gap and both charges keep the carrier on the defect, and don't show that it glows. A width is at half height, for a Gaussian. It takes one vibration along the line for all those in the cell, and so is narrower than they would give wherever soft and stiff ones both take part. A cross-section is for direct capture by many phonons alone, into one final structure, and is the coefficient over √(3kT/m), with the density-of-states mass. It leaves out capture through excited or hydrogen-like states, other vibrations, Auger capture and light, so a real one can be far larger. The carrier is taken to be in its band, though many oxides trap holes by themselves. A host's atom between the sites, with an empty site beside it, has sometimes just swung aside by about 1 Å, with its bonds whole. A small v is a vacancy.", "notes_with_values_in_HSE06_unless_they_name_another_method": ["In this host HSE06 traps a hole with no defect, about 0.35 eV from its band's edge. So a defect binds one only by as much as its level is deeper than that.", "Some of these results are doubtful; see the notes after them."], "band_gap_eV": {"HSE06": 5.62, "DD-r²SCAN": 6.33, "HISS": 6.49, "r²SCAN": 4.47}, "level_above_valence_band_eV": {"HSE06": 3.02, "DD-r²SCAN": 3.24, "HISS": 3.51, "r²SCAN": 2.18}, "distance_between_the_minima_u½Å": {"HSE06": 4.83, "DD-r²SCAN": 4.72, "HISS": 4.82, "r²SCAN": 4.62}, "longest_move_of_an_atom_Å": {"HSE06": 0.7, "DD-r²SCAN": 0.68, "HISS": 0.7, "r²SCAN": 0.66}, "part_of_each_relaxation_energy_from_ions_beyond_the_cell_eV": 0.29, "states": [{"charge": -1, "net_spin_μB": 0, "structure_in_HSE06": "One C lies 0.62 Å from a 4-fold site of O, with 1 O at 1.61 Å, 1 Hf at 2.12 Å, 2 Zr at 2.26 to 2.30 Å and 1 La at 2.80 Å. One La lies on a 7-fold site of Hf, with 7 O at 2.26 to 3.06 Å and 1 C at 2.80 Å. Those two atoms are 2.80 Å apart.", "relaxation_energy_eV": {"HSE06": 1.27, "DD-r²SCAN": 1.24, "HISS": 1.25, "r²SCAN": 1.11}, "phonon_energy_meV": {"HSE06": 48, "DD-r²SCAN": 46, "HISS": 48, "r²SCAN": 42}, "Huang_Rhys_factor": {"HSE06": 24.0, "DD-r²SCAN": 24.0, "HISS": 23.0, "r²SCAN": 23.0}}, {"charge": -2, "net_spin_μB": 1, "structure_in_HSE06": "One C lies on a 4-fold site of O, with 1 Hf at 2.16 Å, 2 Zr at 2.19 to 2.21 Å, 1 La at 2.39 Å and 5 O at 2.55 to 2.76 Å. One La lies on a 7-fold site of Hf, with 7 O at 2.25 to 3.02 Å and 1 C at 2.39 Å. Those two atoms are 2.39 Å apart.", "relaxation_is_a_rough_one_from_an_extended_curve_in": "HSE06, HISS and r²SCAN", "relaxation_energy_eV": {"HSE06": 3.15, "DD-r²SCAN": 3.16, "HISS": 3.56, "r²SCAN": 2.92}, "phonon_energy_meV": {"HSE06": 35, "DD-r²SCAN": 36, "HISS": 37, "r²SCAN": 35}, "Huang_Rhys_factor": {"HSE06": 85.0, "DD-r²SCAN": 84.0, "HISS": 93.0, "r²SCAN": 79.0}}], "electron_capture": {"reaction": "C_O–La_Hf(-1) + e⁻ → C_O–La_Hf(-2)", "centre": "repulsive", "energy_released_eV": {"HSE06": 2.6, "DD-r²SCAN": 3.09, "HISS": 2.99, "r²SCAN": 2.28}, "barrier_rests_on_an_extended_curve_in": "HSE06, DD-r²SCAN, HISS and r²SCAN", "barrier_on_the_curves_eV": {"HSE06": 0.04, "DD-r²SCAN": 0.01, "HISS": 0.04, "r²SCAN": 0.05}, "absorbed_light_that_frees_the_carrier_eV": {"HSE06": 3.87, "DD-r²SCAN": 4.33, "HISS": 4.23, "r²SCAN": 3.39}, "doubts_on_the_cross_section": "The coupling along the line is very weak, as it is where symmetry forbids it, so other vibrations, or a band just past the edge, may carry the capture.", "direct_multiphonon_cross_section_at_300_K_cm²": {"HSE06": 1.2e-18, "DD-r²SCAN": 3.5e-18, "HISS": 1.3e-18, "r²SCAN": 7.4e-19}, "its_range_among_the_hybrids_in_decades": 0.5, "in_HSE06": {"coupling_eV_per_u½Å": 0.0026, "coupling_taken_at": "C_O–La_Hf(-2)", "Sommerfeld_factor_at_300_K": 0.015, "coefficient_at_300_K_cm³_per_s": 1e-11, "cross_section_cm²": {"150 K": 2.5e-19, "450 K": 2.4e-18}, "its_activation_energy_near_300_K_eV": 0.05}}, "hole_capture": {"reaction": "C_O–La_Hf(-2) + h⁺ → C_O–La_Hf(-1)", "centre": "attractive", "energy_released_eV": {"HSE06": 3.02, "DD-r²SCAN": 3.24, "HISS": 3.51, "r²SCAN": 2.18}, "barrier_on_the_curves_eV": {"HSE06": "not found, as the level stops moving", "DD-r²SCAN": "not found, as the level stops moving", "HISS": "not found, as the level stops moving", "r²SCAN": "not found, as the level stops moving"}, "emitted_light_eV": {"HSE06": 1.75, "DD-r²SCAN": 2.0, "HISS": 2.26, "r²SCAN": 1.08}, "its_width_at_0_K_eV": {"HSE06": 0.4, "DD-r²SCAN": 0.4, "HISS": 0.4, "r²SCAN": 0.39}, "no_cross_section": "The curves give none."}, "agreement_between_methods": {"the_level_lies": {"in the gap's upper half": "HSE06, DD-r²SCAN and HISS", "in the gap's lower half": "r²SCAN"}, "the_electron's_capture_is": {"not inverted": "HSE06, DD-r²SCAN, HISS and r²SCAN"}, "the_hole's_capture_is": {"inverted": "HSE06, DD-r²SCAN, HISS and r²SCAN"}, "range_of_λ_among_the_hybrids_as_percent_of_its_mean": 9}, "atoms_in_HSE06": {"orbital_that_takes_the_carrier": "By Löwdin's projections at x = 0.5 and one k-point, which can make like atoms differ, it has 48% on C1 (mostly p), 13% on O1 (mostly p), 9% on La1 (mostly d), 7% on Zr2 (mostly d) and 6% on Zr1 (mostly d), and 1% on the half of the atoms that is furthest from the defect.", "bonds_and_near_distances_that_change_most_Å_from_-1_to_-2": ["O1–C1 1.606 → 2.742", "C1–La1 2.798 → 2.394", "Zr4–O1 2.497 → 2.149", "O1–Zr3 2.221 → 2.013", "O9–Hf1 2.395 → 2.272", "Zr2–C1 2.304 → 2.187"], "columns": "atom | place at x = 0, in Å from the defect's middle | move to x = 1, in Å | moments at x = 0 and 1, in μB | Bader charges likewise", "nearest_atoms": ["C1 | 0.77 0.92 0.72 | -0.27 -0.37 -0.15 | 0.00 0.54 | -1.05 -1.51", "La1 | -0.77 -0.92 -0.72 | -0.05 -0.06 0.00 | 0.00 0.13 | 2.15 2.11", "O1 | 1.88 2.03 1.08 | 0.54 0.44 -0.09 | 0.00 0.04 | -1.21 -1.36", "Hf1 | 1.88 1.41 -1.01 | -0.01 -0.01 0.16 | 0.00 0.04 | 2.59 2.65", "O2 | -1.73 -2.74 -1.65 | -0.02 -0.06 -0.02 | 0.00 0.02 | -1.36 -1.35", "Zr1 | -1.12 1.50 1.82 | -0.01 -0.05 -0.07 | 0.00 0.04 | 2.61 2.61", "O3 | -2.27 0.22 0.59 | -0.08 -0.03 -0.03 | 0.00 0.00 | -1.38 -1.37", "Zr2 | 1.60 -0.92 1.83 | -0.05 -0.01 -0.04 | 0.00 0.07 | 2.60 2.58", "O4 | -0.15 -1.89 1.32 | 0.02 -0.15 -0.03 | 0.00 0.00 | -1.36 -1.34", "O5 | 1.10 -2.03 -1.68 | -0.02 -0.03 -0.01 | 0.00 0.00 | -1.36 -1.36", "O6 | 0.41 0.53 -2.20 | 0.00 0.01 0.01 | 0.00 0.01 | -1.39 -1.38", "O7 | -2.48 0.18 -2.13 | 0.01 0.02 -0.01 | 0.00 0.00 | -1.37 -1.38", "O8 | 0.26 0.45 3.16 | 0.02 0.03 -0.05 | 0.00 0.03 | -1.38 -1.38", "O9 | 3.24 0.07 0.44 | -0.04 0.03 0.01 | 0.00 0.01 | -1.37 -1.38", "Zr3 | 1.45 4.10 1.76 | 0.07 0.01 -0.02 | 0.00 0.01 | 2.72 2.72", "Zr4 | 4.19 1.36 1.73 | -0.03 0.09 -0.01 | 0.00 0.00 | 2.71 2.73"]}, "curves_in_HSE06": {"columns": "x | Q in u½Å | the cell's energy in eV above its own minimum, of C_O–La_Hf(-1) | of C_O–La_Hf(-2). Brackets mark a point that the curve leaves out, as one charge's electrons are changing their state there or before it, and a dash one that wasn't obtained.", "points": ["-0.41 | -1.98 | 2.698 | –", "-0.34 | -1.63 | 1.463 | –", "-0.25 | -1.20 | 0.609 | –", "-0.22 | -1.06 | 0.443 | (3.170)", "0.00 | 0.00 | 0.000 | (2.667)", "0.17 | 0.80 | 0.099 | 2.152", "0.33 | 1.61 | 0.279 | 1.461", "0.50 | 2.41 | 0.460 | 0.837", "0.67 | 3.22 | 0.625 | 0.375", "0.83 | 4.02 | 0.787 | 0.094", "1.00 | 4.83 | 0.986 | 0.000", "1.20 | 5.81 | 1.336 | 0.142", "1.42 | 6.84 | 1.894 | 0.601", "1.64 | 7.90 | 2.702 | 1.403", "1.86 | 9.00 | 3.824 | 2.606"]}, "host_crystal": {"primitive_cell_Å": ["0.0000 5.0511 0.0000", "-0.0077 0.0000 5.0781", "5.2654 0.0000 -0.0080"], "supercell_matrix": [[-2, 1, -1], [1, -2, -1], [-1, -2, 1]], "nearest_image_Å": 12.5, "means_over_directions_in_r²SCAN": {"optical_permittivity": 4.88, "static_permittivity": 23.6, "mean_longitudinal_optical_phonon_meV": 83}, "masses_of_one_band_and_valley_in_HSE06": {"electron": {"density_of_states": 1.8, "harmonic_mean": 1.8}, "hole": {"density_of_states": 2.5, "harmonic_mean": 1.7}}}, "notes_on_the_results": {"notes_with_values_in_HSE06_unless_they_name_another_method": ["This C_O–La_Hf(-1) lies 0.77 eV above the lowest that was found at that charge, and so is metastable. The level between the two charges' lowest states is at 3.80 eV from the valence band's edge.", "At the other charge's structure C_O–La_Hf(-1) has a lower electronic state than the one whose values are given: by 0.16 eV in HSE06 (net spin 0 μB), 0.31 eV in DD-r²SCAN (net spin 0 μB), 0.25 eV in HISS (net spin 2 μB) and 0.22 eV in r²SCAN (net spin 0 μB).", "C_O–La_Hf(-2) is never the lowest charge (a negative U), by at least 0.05 eV: -1 and -3 are equal at 3.74 eV from the valence band's edge.", "In HSE06, DD-r²SCAN, HISS and r²SCAN the level stops moving along the line before it reaches the valence band. An excited state, which an extended curve may follow, or other motions could still take it there, so this doesn't show that holes are captured slowly.", "In HSE06, DD-r²SCAN, HISS and r²SCAN an atom moves by over 0.6 Å, so one straight vibration describes the change only roughly.", "In DD-r²SCAN the carrier changes its orbital on the defect between the minima. The curves keep to one orbital, so barriers beyond that change are less sure."]}, "run_times": ["HSE06 relaxation and search for lower electronic states in our DFT code, 4 runs (144 atoms): 31 to 64 s each on one H100.", "HSE06 in our DFT code: both charges' relaxations, the points of both curves, and the searches for lower electronic states (144 atoms): 355 s on one H100.", "HSE06 relaxation of the perfect supercell, and band edges in the primitive cell, in our DFT code (144 atoms): 24 s on one H200.", "HSE06 electron–phonon couplings with the band edges in our DFT code (144 atoms): 149 s on one H100.", "DD-r²SCAN in our DFT code: both charges' relaxations, the points of both curves, and the searches for lower electronic states (144 atoms): 391 s on one H100.", "DD-r²SCAN relaxation of the perfect supercell, and band edges in the primitive cell, in our DFT code (144 atoms): 24 s on one H200.", "HISS in our DFT code: both charges' relaxations, the points of both curves, and the searches for lower electronic states (144 atoms): 416 s on one H100.", "HISS relaxation of the perfect supercell, and band edges in the primitive cell, in our DFT code (144 atoms): 34 s on one H200.", "r²SCAN in our DFT code: both charges' relaxations, the points of both curves, and the searches for lower electronic states (144 atoms): 2,120 s on 32 vCPUs (Intel Xeon Platinum 8259CL).", "r²SCAN relaxation of the perfect supercell, and band edges in the primitive cell, in our DFT code (144 atoms): 17 s on 32 vCPUs (AMD EPYC)."]}